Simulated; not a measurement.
{"formula": "La2HfN2Se2", "space_group": "I4/mmm", "property": "elastic stiffness", "method": {"name": "r²SCAN, from the stresses under strains of about 1% with the atoms relaxed, at 0 K", "program": "dft", "known_error": "In our tests of r²SCAN on semiconductors and insulators without moments, the bulk modulus was typically 6% from the measured one (167 crystals), and the shear modulus 4%, mostly too high (57)."}, "notes": ["The constants are the independent ones, in Voigt's notation, with x along a and y in the plane of a and b.", "The first three moduli are a polycrystal's, as Hill's means of Reuss's and Voigt's bounds, and they give the sound speeds and the Debye temperature. The hydrostatic bulk modulus is a single crystal's, in the limit of zero pressure. The minimum conductivity is Cahill's estimate of what vibrations alone would carry in the same solid fully disordered, at high temperature, and isn't the crystal's.", "An elastically stable crystal can still have unstable vibrations.", "The values leave out spin–orbit coupling.", "The remaining notes are on the crystal's structure and ground state.", "The gap in r²SCAN is typically 20 to 30% too narrow, by our tests.", "With spin–orbit coupling a gap in r²SCAN is usually too narrow, so it needn't be nearer the real one than the gap without."], "values": {"bulk_modulus_GPa": 103, "shear_modulus_GPa": 65.5, "young_modulus_GPa": 162, "poisson_ratio": 0.24, "elastically_stable": true, "elastic_constants_GPa": {"C11": 250, "C12": 101, "C13": 41.0, "C33": 130, "C44": 45.7, "C66": 110}, "density_g_per_cm3": 7.57, "hydrostatic_bulk_modulus_GPa": 94.6, "bulk_modulus_bounds_GPa": [94.6, 111], "shear_modulus_bounds_GPa": [61.0, 70.0], "universal_anisotropy_index": 0.91, "bulk_over_shear_modulus": 1.57, "young_moduli_along_x_y_z_GPa": [204, 204, 121], "linear_compressibilities_along_x_y_z_per_TPa": [2.11, 2.11, 6.34], "longitudinal_sound_speed_km_per_s": 5.01, "transverse_sound_speed_km_per_s": 2.94, "mean_sound_speed_km_per_s": 3.26, "debye_temperature_K": 357, "minimum_lattice_thermal_conductivity_W_per_m_K": 0.82}, "structure": {"cell": {"a": 4.275, "c": 15.422}, "sites": [["La", "4e", 0, 0, 0.3867], ["Hf", "2a", 0, 0, 0], ["N", "4c", 0, 0.5, 0], ["Se", "4e", 0, 0, 0.1772]], "relaxed_in": "r²SCAN", "starting_structure": "a calculated one from the Alexandria database"}, "ground_state": {"method": "r²SCAN", "program": "dft", "energy_above_hull_meV_per_atom": 29, "magnetic_order": "none"}, "run_times": {"this_property": ["r²SCAN relaxation in a fixed cell for the elastic constants (7 atoms, 147 k-points, 4 steps): 12 s on 16 vCPUs (AMD EPYC).", "r²SCAN relaxation in a fixed cell for the elastic constants, 4 runs (7 atoms, 147 k-points): from 13 s (3 steps) to 29 s (4 steps) on 4 vCPUs (AMD EPYC), summing to 87 s.", "Together these used 9.0 vCPU-minutes."]}}